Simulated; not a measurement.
{"formula": "Fe2Ge3", "space_group": "Pcca", "property": "Bader charges", "method": {"name": "r²SCAN, with Bader's analysis of the density", "program": "our DFT code", "known_error": "In our tests on over 100 crystals, our DFT code's and VASP's mean charges of an element differed by 0.01 e in the median, and by about 0.3 e at most, in perchlorates, where our DFT code's match a calculation with all the electrons."}, "notes": ["Sites are numbered by element in the order of the structure's list, and are given only where an element's atoms differ by 0.05 e or more.", "A Bader charge is not an oxidation state: in a salt it's usually smaller, and in an alloy it also counts how the atoms share the space.", "Our own script averages the atoms' charges, and gives any maximum of the density on a bond between two like atoms of a non-metal or metalloid to those atoms.", "The remaining notes are on the crystal's structure and ground state.", "r²SCAN puts the magnetic metals Cr, Fe and Co too low in energy beside many of their compounds, so one that has been made can seem unstable, most of all where that element is among its competing phases.", "In an intermetallic compound, boride, carbide or silicide of a transition metal, the gap in r²SCAN can be too wide as well as too narrow.", "r²SCAN can choose the wrong magnetic order, or give one to a crystal that really has none."], "structure": {"cell": {"a": 5.563, "b": 5.574, "c": 9.03}, "sites": [["Fe", "4d", 0.25, 0, 0.0634], ["Fe", "4e", 0.25, 0.5, 0.1882], ["Ge", "4c", 0, 0.1533, 0.25], ["Ge", "8f", 0.0847, 0.3037, 0.9188]], "relaxed_in": "r²SCAN", "starting_structure": "a guess, made by putting other elements into another crystal's structure, and relaxing or resizing it with learned potentials"}, "values": {"mean_charges_e": {"Fe": 0.09, "Ge": -0.06}, "charges_of_unlike_sites_e": {"Ge1": 0.01, "Ge2": -0.09}, "mean_basin_volumes_Å3": {"Fe": 11.6, "Ge": 15.6}}, "ground_state": {"method": "r²SCAN", "program": "our DFT code", "energy_above_hull_meV_per_atom": 144, "magnetic_order": "antiferromagnetic"}, "run_times": {"this_property": ["Our DFT code, r²SCAN single point with Bader charges (20 atoms, 150 k-points, spin-polarised): 2.0 min on 16 vCPUs (AMD EPYC)."]}}